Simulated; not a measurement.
{"formula": "Tl2ZnCoF6", "space_group": "Fm-3m", "property": "band gap", "method": {"name": "HSE06, without phonons or spin–orbit coupling, but for the values that name the coupling", "program": "dft", "known_error": "In our tests on 44 magnetic insulators of 3d metals, HSE06 missed the measured gap, mostly an edge of absorption, by 0.7 eV on average, and was usually too wide."}, "notes": ["Whether the gap is direct is judged in the zone of the magnetic cell, which is twice as large as the crystal's primitive cell and folds its bands.", "Excitations within a partly filled d shell can absorb light far below this gap.", "That is with the moments along c, and is only an estimate, since a magnet's band edges may be other states in the two methods.", "The remaining notes are on the crystal's structure and ground state.", "r²SCAN+U can choose the wrong magnetic order, or give one to a crystal that really has none.", "With a U, an order of the d orbitals can distort a crystal far more than it really does."], "structure": {"cell": {"a": 8.259}, "sites": [["Tl", "8c", 0.25, 0.25, 0.25], ["Zn", "4a", 0, 0, 0], ["Co", "4b", 0.5, 0.5, 0.5], ["F", "24e", 0.2491, 0, 0]], "relaxed_in": "r²SCAN+U (U = 2.3 eV on Co)", "starting_structure": "a calculated one from the Alexandria database"}, "values": {"band_gap_eV": 4.73, "gap_type": "indirect, but nearly direct", "least_direct_gap_eV": 4.76, "band_gap_with_spin_orbit_eV": 4.66, "sizes_of_the_largest_moments_within_atomic_spheres_μB": {"Co": 2.67}}, "ground_state": {"method": "r²SCAN+U", "program": "dft", "energy_above_hull_meV_per_atom": 2, "band_gap_eV": 3.88, "band_gap_with_spin_orbit_eV": 3.82, "magnetic_order": "antiferromagnetic"}, "notes_on_the_results": {"notes": ["The gap with spin–orbit coupling is HSE06's, less the 0.07 eV that the coupling takes from the gap in r²SCAN+U on this structure.", "The remaining notes are on the crystal's structure and ground state.", "The crystal's relaxation began in space group I4/mmm with 10 atoms in the primitive cell, and ended within 0.03 Å of the higher symmetry of space group Fm-3m."]}, "run_times": {"this_property": ["HSE06 single point with band energies (20 atoms, 24 k-points, bands at 4 k-points, spin-polarised): 38 s on 16 vCPUs (Intel Xeon)."]}}